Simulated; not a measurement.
{"formula": "Na2UI6", "space_group": "R-3", "property": "magnetic ground state among collinear orders", "method": {"name": "r²SCAN+rVV10", "program": "dft", "known_error": "On compounds of Ce, Yb and the actinides in our tests, it told rightly whether a magnet has a net moment or is an antiferromagnet in 29 of 41, and gave moments to 30 of 43 that have no magnetic order. Its competing phases and elements may have used any of our builds. Put on one zero, their energies agreed within 0.13 meV per atom in nine of ten, but about one magnetic run in fifty ended in another state."}, "notes": ["The moments are spins alone, and a site's is that within a sphere whose radius is about 0.4 of its atom's shortest bond.", "The values with spin–orbit coupling rest on a further run, with no atom moved and the spins started along c. All the others leave it out. A small change in an actinide's spin doesn't show that the coupling matters little.", "A partly filled 5f shell has several states in r²SCAN, and a calculation can end in one that is up to 0.1 eV per atom above the lowest, with another gap and another ranking of the magnetic orders.", "The moments on uranium are the spins alone, without the orbital moment, which opposes the spin and is usually as large or larger. The real moments on uranium, and their order, may be quite different, or they may vanish.", "r²SCAN puts the filled 5f levels of uranium too high and the empty ones too low, so the real gap may be much wider than r²SCAN's, as it was by 1.5 to 2 eV in our tests of three dioxides.", "With spin–orbit coupling a gap in r²SCAN+rVV10 is usually too narrow, so it needn't be nearer the real one than the gap without."], "caution": "Some of these results are doubtful; see the notes after them.", "structure": {"cell": {"a": 7.714, "c": 20.765}, "sites": [["Na", "6c", 0, 0, 0.3311], ["U", "3a", 0, 0, 0], ["I", "18f", 0.005, 0.3201, 0.0853]], "relaxed_in": "r²SCAN+rVV10", "starting_structure": "a calculated one from the Materials Project"}, "values": {"magnetic_order": "antiferromagnetic", "kind_of_order_is_decided_in_this_method": false, "net_moment_μB_per_formula_unit": 0.0, "site_moments_μB": {"U": [2.09, -2.09], "I": [0.03, -0.03]}, "with_spin_orbit": {"sizes_of_spin_moments_μB": {"U": 1.93}}, "without_it_on_the_same_k_points": {"sizes_of_spin_moments_μB": {"U": 2.08}}, "list_of_orders": [{"order": "the ground state's order (spins opposed in 2/3 of the U–U pairs at 7.72 Å and 1/3 at 8.22 Å)", "energy_meV_per_magnetic_atom": -0.1}, {"order": "spins opposed in 2/3 of the U–U pairs at 7.72 Å and 2/3 at 8.22 Å", "energy_meV_per_magnetic_atom": -0.1}, {"order": "parallel spins", "energy_meV_per_magnetic_atom": 0}, {"order": "spins opposed in none of the U–U pairs at 7.72 Å and all at 8.22 Å", "energy_meV_per_magnetic_atom": 0.3}]}, "ground_state": {"method": "r²SCAN+rVV10", "program": "dft", "energy_above_hull_meV_per_atom": 0}, "notes_on_the_results": {"notes": ["By their coarse meshes of k-points, the list's energies can be several meV off.", "The magnetic order is undecided, since the states that were compared may fill their orbitals differently. The values are for the one that ends lowest. Spins are opposed in 2/3 of the U–U pairs at 7.71 Å and in 1/3 at 8.23 Å. The spins form alternating (101) layers, 6.4 Å apart. With its spins parallel, the net moment is 2.00 μB per formula unit, which counts the spin outside the spheres too.", "This is the lowest state found from seven collinear starts. The list's distances and energies, per U, are from rougher runs with fewer k-points, on the structure relaxed from parallel spins. With the two compared states relaxed and with the full k-points, this state lies 239 meV per U below parallel spins. The list leaves out the state without moments, which lies at +1240.", "The starting structure's symmetry leaves electrons in a partly filled degenerate level, which this order's lower symmetry splits. Parallel spins weren't found with it split alike, so the difference between the two isn't a coupling of spins alone.", "Spin–orbit coupling, which the search of orders leaves out, splits an f shell's levels by itself, so the real crystal may gain nothing by distorting.", "In its magnetic order, a distortion strains the crystal by up to 0.4% and shifts atoms by up to 0.01 Å, which is averaged out in the structure that is given.", "The spins lie far apart for so large a coupling. So the final difference probably comes from a distortion or a state that only one of the orders reached.", "The ground state's band edges weren't searched for again with spin–orbit coupling, so its gap with that may be too wide."]}}